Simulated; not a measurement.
{"property": "migration barrier of a dopant or an impurity", "host": "Al2O3", "host_structure": "θ-phase", "guest": "Ga", "defect": "interstitial Ga", "charge": 3, "unpaired_electrons": 0, "choice_of_charge": "A rough first look in r²SCAN tried the charges +3 and +1. This one was taken as the lowest of those over part of the gap. It needn't be the stable one at a given Fermi level.", "definition": "The highest point of the lowest path that was found on which the guest can travel without end in at least one direction, counted from the defect's lowest form (a form is a relaxed local minimum), at a fixed charge and spin. As for diffusion in equilibrium, the path needn't pass through that form, though a guest that starts there has to get out of it first. The guest may take a host atom's site while that atom stays beside it (within 3.3 Å for the lowest form, unless the path has a lower one, and about 4.7 Å on the way, or 0.3 Å more in the larger cell). It leaves out the energy to form the defect, and any trapping at others.", "method": "Plane-wave PAW DFT in our DFT code, on the host's r²SCAN lattice, with the supercell fixed and all atoms free. Forms were relaxed from many starts and joined by climbing-image elastic bands, in r²SCAN at 420 eV, in 100 sites with one mean-value k-point. The search then went on from its low forms and hops in 240 sites with the Γ point. In all it took 240 relaxations and 228 bands in r²SCAN. r²SCAN's barrier is from single points on the deciding structures, at 520 eV with one mean-value k-point. HSE06's adds to each of those the change from r²SCAN to HSE06 in the 100-site cell, where both relaxed the forms and the bands. HSE06 had no search of its own. The barrier has no spin polarisation. Single points at 420 eV, with the searches' k-points, then tested the lowest form and the highest saddle against r²SCAN's triplet and, if that lay under 2.5 eV above, against a start with opposite spins. Warnings about magnetism can come from those. A charged cell has a uniform background, and no correction, which would nearly cancel in a barrier. There is no zero-point, thermal, spin–orbit or added dispersion term.", "known_errors": "Against measured barriers of interstitials, r²SCAN missed 13 in covalent semiconductors, mostly silicon, by 0.11 eV on average (at worst 0.75 too low); 5 of H, Li and He in TiO₂, SnO₂ and In₂O₃ by 0.42 eV on average (at worst 1.15 too low); and 10 loosely measured ones, most in nitrides, by 0.43 eV on average (at worst 1.15 too low). HSE06 did about as well. None was of a halogen or in HfO₂, ZrO₂ or Al₂O₃, and a measured barrier can include trapping or be along a harder direction. The search can miss a lower form or path. A second one, with other random starts and twice the effort, moved 3 of 97 barriers by over 0.1 eV. VASP, on the same structures, came within 0.02 eV of 18 r²SCAN barriers of closed-shell defects in hosts with a gap, on average, and 0.11 at worst.", "migration_barrier_eV": {"r2SCAN": 0.69, "HSE06": 0.67}, "r2SCAN_barrier_is_for_travel": "along [0 1 0]", "directions": {"about": "These are r²SCAN's as relaxed, and those by extent count from form A. Directions and planes are in the conventional cell, and stand for their equivalents, which together may span more dimensions than one path does. All but the lowest had a lighter search, and so are upper bounds.", "r2SCAN_barriers_by_extent_of_travel_eV": {"along [0 1 0]": 0.68, "within the (1 0 0) plane": 1.32, "in all three dimensions": 1.41}, "if_it_never_rests_on_a_host_site": {"r2SCAN_barrier_eV": 0.67, "from_a_form_whose_r2SCAN_energy_is_eV": 0.01, "which_is": "Ga 0.7 Å from a site of Al, with a displaced Al atom 2.5 Å from it. Nearest to the guest are 3 O at 1.80 to 1.85 Å and 1 O at 2.09 Å."}}, "path": {"about": "Structures and energies here are r²SCAN's as relaxed, before the final single points, and energies count from form A. A letter stands for all of a form's copies by symmetry, and a hop may be taken either way. Up to five of the lowest forms are listed, with those on the path. Other atoms than those named may lie well off their sites.", "forms": {"A": {"r2SCAN_energy_eV": 0.0, "is": "Ga on a site of Al, with a displaced Al atom 3.0 Å from it. Nearest to the guest are 4 O at 1.78 to 1.90 Å."}, "B": {"r2SCAN_energy_eV": 0.01, "is": "Ga 0.7 Å from a site of Al, with a displaced Al atom 2.5 Å from it. Nearest to the guest are 3 O at 1.80 to 1.85 Å and 1 O at 2.09 Å."}, "C": {"r2SCAN_energy_eV": 0.06, "is": "Ga between the sites, with a displaced Al atom 2.6 Å from it. Nearest to the guest are 4 O at 1.75 to 1.98 Å."}, "D": {"r2SCAN_energy_eV": 0.08, "is": "Ga between the sites. Nearest to the guest are 4 O at 1.78 to 1.88 Å."}, "E": {"r2SCAN_energy_eV": 0.09, "is": "Ga between the sites. Nearest to the guest are 6 O at 1.94 to 1.95 Å."}, "F": {"r2SCAN_energy_eV": 0.35, "is": "Ga between the sites, with a displaced Al atom 2.5 Å from it. Nearest to the guest are 4 O at 1.79 to 2.01 Å."}, "G": {"r2SCAN_energy_eV": 0.45, "is": "Ga between the sites. Nearest to the guest are 4 O at 1.89 to 1.94 Å and 2 O at 2.21 Å."}}, "hops": [{"hop": 1, "between": ["D", "F"], "largest_moves": "Ga by 1.0 Å", "r2SCAN_energies_along_it_eV": [0.08, 0.19, 0.38, 0.36, 0.35]}, {"hop": 2, "between": ["F", "G"], "largest_moves": "Al by 1.2 Å and Ga by 0.6 Å", "r2SCAN_energies_along_it_eV": [0.35, 0.48, 0.68, 0.55, 0.45], "is_the_highest": true}], "a_sequence_of_hops_that_repeats": [1, 2, 2, 1], "at_the_highest_saddle": "Nearest to the guest are 5 O at 1.84 to 1.98 Å.", "r2SCAN_top_of_the_lowest_path_found_that_passes_through_A_as_relaxed_eV": 1.45}, "r2SCAN_as_relaxed_by_sites_in_the_supercell_eV": {"100": 0.83, "240": 0.69, "100, for the larger cell's form and saddle": 0.82}, "structures": {"about": "The cells are the host's r²SCAN ones. The atoms are those within 4.5 Å of the guest, in Å from it, as r²SCAN relaxed them. The saddle needn't lie beside the lowest form.", "space_group": "C2/m (12)", "conventional_cell_ang": [[11.807, 0.0, 0.0], [0.0, 2.909, 0.0], [-1.365, 0.0, 5.451]], "supercell_ang": [[2.729, 8.728, -10.903], [2.729, -8.728, -10.903], [-13.171, 0.0, 5.451]], "lowest_form": ["Ga 0.00 0.00 0.00", "O -0.90 1.52 -0.20", "O -0.93 -1.53 -0.22", "O 1.42 -0.04 -1.19", "O 0.58 -0.14 1.80", "Al 0.11 2.92 0.10", "Al 0.03 -2.96 0.00", "Al 1.76 -1.48 1.89", "O -3.02 -0.01 0.58", "Al -2.74 1.46 -0.55", "O -2.55 -0.01 -1.90", "Al -2.75 -1.48 -0.57", "O -0.31 1.43 -2.84", "O -0.32 -1.47 -2.84", "O 2.93 1.38 0.60", "Al 3.23 0.05 -0.65", "Al 1.53 1.45 -2.56", "Al 1.52 -1.47 -2.57", "Al 0.18 1.50 2.98", "O 2.94 -1.46 0.63", "O -1.63 1.42 2.57", "O 0.60 -2.82 1.73", "O 1.39 2.87 -1.15", "Al -1.26 -0.01 -3.15", "O 1.39 -2.90 -1.15", "O 0.51 2.88 1.80", "O -1.74 -1.47 2.57", "Al -2.65 0.01 2.27", "Al -0.16 -1.45 3.34", "O 1.86 -0.01 -3.67", "O 3.39 -1.47 -1.87", "O 3.40 1.43 -1.90", "O -3.03 2.89 0.62", "O -3.05 -2.93 0.58", "Al 3.32 1.41 2.32", "O -2.54 2.90 -1.88", "O 1.99 1.39 3.55", "O 1.83 -1.47 3.62", "O -2.55 -2.93 -1.90", "O -0.06 0.05 4.35", "Al 3.22 2.90 -0.52", "Al 3.22 -2.98 -0.65", "Al -1.25 2.89 -3.13", "O -0.84 4.36 -0.19", "Al -1.26 -2.92 -3.15", "O -0.87 -4.41 -0.19"], "highest_saddle": ["Ga 0.00 0.00 0.00", "O 0.41 1.12 -1.40", "O 1.78 -0.28 0.48", "O -0.65 1.04 1.55", "O -1.94 -0.18 -0.34", "O 0.21 -1.58 -1.18", "O -0.75 -1.71 1.57", "Al -1.71 -1.88 0.12", "Al -2.18 1.32 0.67", "Al 2.24 1.22 -0.85", "Al 0.44 -0.32 -2.76", "Al 2.10 -1.84 -0.76", "Al -0.97 -0.36 2.87", "O 2.30 -0.36 -2.07", "Al 2.25 -0.33 2.21", "O 1.84 2.57 0.39", "O -1.41 -0.33 -3.02", "O -2.06 2.62 -0.44", "O 0.88 -0.34 3.35", "O -2.85 -0.25 2.35", "O 1.78 -3.24 0.40", "Al 0.44 2.58 -2.73", "Al -0.87 2.60 2.81", "Al -3.85 -0.33 -0.88", "O -2.01 -3.42 -0.50", "Al 2.23 2.58 2.10", "O 2.31 2.60 -2.12", "O 0.76 1.12 -3.87", "Al -1.00 3.98 -0.14", "O 3.16 1.13 2.42", "O 3.98 1.12 -0.41", "O -4.01 1.11 0.41", "O -3.75 -1.80 0.38", "Al -2.33 1.13 -3.33", "O -1.40 2.58 -3.03", "O 0.29 4.01 -1.37", "O 0.72 -1.81 -3.83", "O 0.92 2.53 3.34", "O -2.79 2.41 2.22", "O -0.65 3.96 1.59", "O 3.92 -1.79 -0.39", "Al 0.42 -3.31 -2.77", "O 3.14 -1.80 2.40", "O -1.11 1.12 4.07", "O -3.67 1.12 -2.11", "Al -0.94 -3.29 2.76", "O 2.22 -3.22 -2.11", "Al 2.18 -3.25 2.10", "Al -2.32 -1.79 -3.36"]}, "warnings_in_any_run_including_those_set_aside": {"cutoff_below_recommended": "The cutoff of 420 eV is below the recommended 500 eV.", "neb_end_point": "The last end point is at least 0.096 eV higher than another geometry on the same side of the energy maximum, so the barrier from this end point is underestimated.", "lost_moment": "An atom or the cell lost its initial magnetic moment."}, "run_times": ["a first look at one charge, with several r²SCAN relaxations side by side, in our DFT code (101 atoms): 119 s on 16 vCPUs (AMD EPYC).", "a stretch of the search, which is many r²SCAN relaxations and elastic bands, in our DFT code, 3 runs (101 to 241 atoms): 4,106 to 6,167 s each on 16 vCPUs (AMD EPYC).", "r²SCAN single point, in our DFT code, 2 runs (101 atoms): 13 s each on 16 vCPUs (AMD EPYC).", "r²SCAN single point, at the higher cutoff and on the finer mesh, in our DFT code, 4 runs (241 atoms): 35 to 47 s each on 16 vCPUs (AMD EPYC).", "relaxations in r²SCAN and then in HSE06, in our DFT code, 3 runs (101 atoms): 41 to 58 s each on 16 vCPUs (AMD EPYC).", "elastic bands in r²SCAN and then in HSE06, with their ends' relaxations, in our DFT code (101 atoms): 215 s on 16 vCPUs (AMD EPYC).", "HSE06 single point, in our DFT code (101 atoms): 34 s on 16 vCPUs (AMD EPYC).", "r²SCAN single points that test a closed shell against spin-polarised states, in our DFT code, 3 runs (101 to 241 atoms): 46 to 95 s each on 16 vCPUs (AMD EPYC)."]}